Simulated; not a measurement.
{"formula": "TbErAg2Se4", "space_group": "Cmm2", "property": "point defect", "of": {"defect": "Se vacancy", "site": ["Se", "4e", 0, 0.3005, 0.2757]}, "method": {"name": "HSE06 supercell at one k-point, with the atoms held where r²SCAN left them after a search in PBEsol, and corrected for its size", "program": "VASP 6.6.1, with our DFT code for the band gap and the permittivities, and pydefect 0.10.1 for the correction", "known_error": "Seven anion vacancies' levels were 0.5 eV from measured ones on average."}, "notes": ["VASP then ran HSE06 on three of the defect's structures and on the perfect cell, with the atoms held. Those are the states that were stable in r²SCAN or might become so, and the hybrid hasn't tested any other charge. The valence-band top is the perfect cell's highest level, moved by r²SCAN's step from its k-point to the true top, and the gap of 1.8 eV is HSE06's by our DFT code. The 4f electrons of Tb and Er are held in the core, so any band edge, level or trapping that they would bring is left out.", "Only the nearest neighbours are listed, so longer bonds may be left out.", "The remaining notes are on the crystal's structure and ground state.", "Tb and Er are calculated as trivalent, with their 4f electrons held in the core, so those moments and levels are left out. Their PAW files are pslibrary's, regenerated with an added f projector that was set by agreement with VASP.", "r²SCAN puts Cu's and Ag's filled d levels too high, so such a compound's gap is typically 0.6 to 1.1 eV too narrow, and can close."], "caution": "Some of these results are doubtful; see the notes after them.", "structure": {"cell": {"a": 9.553, "b": 9.552, "c": 4.262}, "sites": [["Ag", "4c", 0.25, 0.25, 0], ["Tb", "2a", 0, 0, 0.2108], ["Er", "2b", 0, 0.5, 0.7845], ["Se", "4d", 0.204, 0, 0.7191], ["Se", "4e", 0, 0.3005, 0.2757]], "relaxed_in": "r²SCAN", "starting_structure": "a calculated one from the Open Quantum Materials Database"}, "values": {"host_band_gap_eV": 1.82, "stable_charges": [2, 0], "further_charges_may_be_stable": true, "transition_levels": [{"charges": "+2/0", "above_valence_band_eV": 0.79, "below_conduction_band_eV": 1.04}]}, "ground_state": {"method": "r²SCAN", "program": "our DFT code", "energy_above_hull_meV_per_atom": 0, "magnetic_order_without_4f_moments": "none"}, "notes_on_the_results": {"notes": ["Charges from +2 to 0 were calculated, in a supercell of 48 atoms whose images lie 9.6 Å apart. There, at one mean-value k-point, away from Γ, VASP relaxed eight defect structures with PBEsol, and then, with r²SCAN, the best at each charge that the defect held. A relaxation stops, often at its first step in the second functional, once it is predicted to gain under 4 meV more in the first or 8 meV in the second, and that gain is counted. One that runs out of steps may have up to 50 meV left. The size correction (after Kumagai and Oba) uses a static permittivity of 17.3 to 17.9 by axis. Of two sites it is on the one that is lowest at a charge of +2, by 0.07 eV in PBEsol. Its other charges were started only there, and on another site its levels may differ.", "As the Fermi level rises through the gap, the defect's charge goes from +2 to 0. (+2/0) lies 0.79 eV above the valence-band top and 1.04 eV below the conduction-band bottom. It takes more than one electron at once (negative U), and there the charge +1 lies 0.35 eV higher. No negative state was found to be stable in the gap.", "Counting from the valence-band top, the study from r²SCAN's energies, in the same gap, has (+2/0) at 0.62 eV.", "At a charge of +2, its 2 nearest Ag (at first 2.71 Å away) move by 0.5 to 0.7 Å outwards, its 2 nearest Er (at first 2.83 to 2.89 Å away) move about 0.35 Å outwards, and its nearest Tb (at first 2.88 Å away) moves about 0.4 Å outwards. At a charge of 0, one Ag atom nearby moves 1.5 Å towards the site, and then has 1 Ag at 2.72 Å, 2 Se at 3.13 to 3.23 Å, 2 Er at 3.15 to 3.30 Å and 1 Tb at 3.24 Å, while one other Ag atom moves 1.2 Å towards the site.", "No run was made at a negative charge, since the search stops where PBEsol shows no level of the defect's own for more electrons, so such a state isn't ruled out."]}, "run_times": {"this_property": ["Our DFT code, r²SCAN single point (8 atoms, 48 k-points): 22 s on 4 vCPUs (Intel Xeon).", "Our DFT code, HSE06 single point with band energies (8 atoms, 105 k-points, bands at 3 k-points): 94 s on 16 vCPUs (AMD EPYC).", "Our DFT code, r²SCAN single point with band energies (8 atoms, 108 k-points, bands at 4 k-points): 29 s on 4 vCPUs (Intel Xeon).", "Our DFT code, r²SCAN DFPT Γ-point phonons, permittivity and Born charges with their ground state (8 atoms, 128 k-points, 1,024-point k-mesh for the field's response in a reduced basis): 8.3 min on 16 vCPUs (Intel Xeon).", "pydefect, finite-size charge corrections, 10 runs: 2 to 3 s each on 4 vCPUs (Intel Xeon), summing to 22 s.", "Its runs, timed or not, include those on the perfect crystal, and the semilocal search for the defect's structures."]}}